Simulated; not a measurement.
{"formula": "Sr3Ac2UP6", "space_group": "C2/m", "property": "refractive index and optical absorption", "method": {"name": "r²SCAN+rVV10 by independent particles, moved to HSE06's gap, without excitons, local fields, phonons or spin–orbit coupling", "program": "dft", "known_error": "In our tests on 54 crystals with direct gaps over 1.2 eV, it missed the refractive index measured below the gap by 3% on average, while Abbe numbers were about a quarter too high, and absorption near the edge was often only half the measured."}, "notes": ["With an empty 5f shell, the real absorption can begin far under HSE06's gap. UO₃'s begins about 1 eV under it (Wei et al., Chem. Sci. 16, 6744, 2025), and uranyl salts absorb from 2.5 eV (Skrodzki et al., Sci. Rep. 8, 11629, 2018), though our HSE06 gives UO₂F₂ a gap of 5.0 eV. If p, d or f levels of uranium form a band edge, spin–orbit coupling mixes them, which can brighten a weak or forbidden transition, though not one that parity forbids, and can shrink the spread between polarisations. r²SCAN+rVV10 misplaces the f levels of uranium, so the transitions from or to them are unreliable.", "The onsets share the error of HSE06's gap. In our three tests on gaps that end in an empty f level, HSE06 without spin–orbit coupling lay 0 to 1.1 eV above the measured optical gap.", "Coordinates of k are in the reciprocal axes of the conventional cell.", "The remaining notes are on the crystal's structure and ground state.", "With spin–orbit coupling a gap in r²SCAN+rVV10 is usually too narrow, so it needn't be nearer the real one than the gap without."], "caution": "Some of these results are doubtful; see the notes after them.", "structure": {"cell": {"a": 7.491, "b": 12.955, "c": 7.444, "beta": 109.82}, "sites": [["Sr", "2a", 0, 0, 0], ["Sr", "4g", 0, 0.3307, 0], ["Ac", "4h", 0, 0.1664, 0.5], ["U", "2d", 0, 0.5, 0.5], ["P", "4i", 0.2789, 0, 0.7219], ["P", "8j", 0.2252, 0.3504, 0.7271]], "relaxed_in": "r²SCAN+rVV10", "starting_structure": "a calculated one from the Alexandria database"}, "values": {"refractive_index_at_long_wavelengths": 3.17, "electronic_permittivity": 10.0, "refractive_index_at_589_nm": 3.52, "refractive_index_at_589_nm_by_polarisation": {"at 35° from c": 3.2, "along b": 3.52, "at 16° from a": 3.81}, "birefringence_at_long_wavelengths": 0.171, "birefringence_at_589_nm": 0.604, "abbe_number": null, "onset_of_direct_absorption_at_1_per_μm_eV": 1.46, "onset_above_band_gap_eV": 0.14, "onset_of_direct_absorption_at_10_per_μm_eV": 1.74, "direct_absorption_at_589_nm_per_μm": 30, "efficiency_of_an_ideal_solar_cell_0.5_μm_thick_by_direct_absorption_percent": 29.0}, "ground_state": {"method": "r²SCAN+rVV10", "program": "dft", "energy_above_hull_meV_per_atom": 54, "magnetic_order": "none"}, "notes_on_the_results": {"notes": ["Every transition is moved up by 0.62 eV, which makes the least direct gap 1.35 eV, as in HSE06. The band gap in HSE06 is 1.32 eV, and without phonons nothing is absorbed between the two.", "The transition across r²SCAN+rVV10's least direct gap, at the zone-boundary point k = (0, 1, 0.5), is weak: its Kane energy 2|p|²/m is 0.03 eV, as a mean over polarisations. The first transition at that point whose mean Kane energy is 1 eV or more lies 2.18 eV higher.", "Some polarisation reaches 1 per μm at 1.39 eV, and at 1.60 eV all of them do, a spread of 0.21 eV. The first polarisation lies along b and the last along b, 0° apart. In between, the strongest absorption falls back to 1.8 per μm, at 1.60 eV.", "Up to 8 eV, the mean ε₂, smoothed by 0.1 eV, has peaks of 11 at 2.4 eV, 8.1 at 3.7 eV and 8.5 at 6.2 eV.", "Light of 589 nm lies above the direct gap, so the index there is the real part of a complex one, which we haven't tested and which can change fast with the wavelength. The mean index doesn't rise from 656 nm to 486, where it is 3.97 and 3.00, so it has no Abbe number.", "Sunlight (AM1.5G) offers 35.4 mA/cm² above the band gap of 1.32 eV, of which a film 500 nm thick on a mirror, with no reflection at its front, absorbs 30.7. With only the radiative loss of a perfect absorber with that gap, a film's efficiency would be 29.0%.", "Spin–orbit coupling, which is left out, narrows the least direct gap by 0.14 eV, and may move the onsets by as much.", "The remaining notes are on the crystal's structure and ground state.", "At its size, the gap in r²SCAN+rVV10 is typically 20 to 40% too narrow, by our tests, and can be under half the real one."]}, "run_times": {"this_property": ["HSE06 single point with band energies (12 atoms, 60 k-points, bands at 7 k-points): 8.5 min on 32 vCPUs (Intel Xeon).", "r²SCAN+rVV10 single point with independent-particle optics, 2 runs (12 atoms, 96 k-points): 45 s (1 k-point for the optics, 70 empty bands) and 9.4 min (112 empty bands, k·p interpolation between the k-points) on 16 vCPUs (Intel Xeon).", "Together these used 7.2 vCPU-hours."]}}